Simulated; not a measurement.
{"formula": "K3ZnBr5", "space_group": "I4/mcm", "property": "orbital make-up of the electronic states", "method": {"name": "r²SCAN+rVV10, with Löwdin's projections of the states", "program": "our DFT code", "known_error": "In our tests on 61 crystals, our DFT code and VASP agreed within 0.05 eV on a centre and 1 point on a share nine times in ten, but another choice of orbitals often changes a share by 10 to 60% of itself, and typically moves a centre by 0.1 eV, or by 0.3 for an early metal's d and 0.7 for a metal's p."}, "notes": ["Our DFT code projects the states on free atoms' orbitals, made orthogonal by Löwdin's method, and our own script averages over energy, so counts and shares are approximate.", "A shell's centre is the mean energy of the middle 80% of its filled states, over all its element's atoms, and its marks are the means around their 10% and 90% points. Its count includes its share of the bonds, so a formally empty shell has one too.", "In our tests against measurement (in arXiv:1505.05245 and arXiv:2007.11150), r²SCAN put the d states of Zn and Cd 1.6 to 3.2 eV too high.", "Energies are from the valence-band top, and states are counted down to −17 eV. A shell may have gaps between its marks, so its centre is a mean and needn't be a level. Weight in a distant band can pull a mark far out, and the centre too.", "The shares of the highest filled and the lowest empty state are means over any states that are degenerate with them. Those within 0.3 eV can differ, since a flatter band nearby can outweigh that state.", "These states are calculated without spin–orbit coupling, which would split Br 4p.", "The remaining notes are on the crystal's structure and ground state.", "The gap of a halide in r²SCAN+rVV10 is typically 25 to 35% too narrow, by our tests."], "caution": "Some of these results are doubtful; see the notes after them.", "structure": {"cell": {"a": 8.735, "c": 14.628}, "sites": [["K", "4a", 0, 0, 0.25], ["K", "8h", 0.1555, 0.6555, 0], ["Zn", "4b", 0, 0.5, 0.25], ["Br", "4c", 0, 0, 0], ["Br", "16l", 0.1523, 0.6523, 0.351]], "relaxed_in": "r²SCAN+rVV10", "starting_structure": "a calculated one from the Alexandria database"}, "values": {"filled_shells": {"K 3p": {"electrons_per_atom": 6.0, "centre_eV": -12.36, "lower_mark_eV": -12.6, "upper_mark_eV": -12.1}, "Zn 3d": {"electrons_per_atom": 10.0, "centre_eV": -5.89, "lower_mark_eV": -6.0, "upper_mark_eV": -5.2}, "Br 4p": {"electrons_per_atom": 5.7, "centre_eV": -1.49, "lower_mark_eV": -3.2, "upper_mark_eV": -0.3}}, "shares_within_0.3_eV_of_the_valence_band_top_percent": {"Br 4p": 98, "the rest": 2}, "shares_within_0.3_eV_of_the_conduction_band_bottom_percent": {"Br 4p": 13, "the rest": 87}, "shares_of_the_highest_filled_state_percent": {"Br 4p": 100}, "shares_of_the_lowest_empty_state_percent": {"Br 4p": 9, "the rest": 91}}, "ground_state": {"method": "r²SCAN+rVV10", "program": "our DFT code", "energy_above_hull_meV_per_atom": 7, "magnetic_order": "none"}, "notes_on_the_results": {"notes": ["The highest energy at which K 3p holds most of the states is −11.89 eV, and the next band begins 5.90 eV above that.", "The rest of the states lies in shells that aren't named, such as most elements' outer s, or in no orbital, as between the atoms. At the conduction-band bottom it is so large that the named shells are a poor description. Most metals' empty p shells aren't projected on, so their neighbours' counts and shares take in part of that weight."]}, "run_times": {"this_property": ["Our DFT code, r²SCAN+rVV10 single point with density of states (18 atoms, 4×4×4 k-mesh, 8×8×8 k-mesh for the density of states): 38 s on 16 vCPUs (Intel Xeon)."]}}